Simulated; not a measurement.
{"formula": "Sr2PtTiO6", "space_group": "P2_1/c", "property": "band gap", "method": {"name": "HSE06, without phonons or spin–orbit coupling, but for the values that name the coupling", "program": "dft", "known_error": "We have no test on such crystals, and in our tests on nine compounds of Pd, Pt or Ir without moments, none an oxide, fluoride or chloride, HSE06 missed the measured gap by 0.3 eV on average, either way."}, "notes": ["If this gap lies between the filled and the empty d levels of Pt, excitations within that shell can absorb light far below it.", "The change that spin–orbit coupling makes to the gap is from HSE06 made self-consistent with it.", "Coordinates of k are in the reciprocal axes of the conventional cell."], "structure": {"cell": {"a": 5.576, "b": 5.534, "c": 9.616, "beta": 125.42}, "sites": [["Sr", "4e", 0.2515, 0.0105, 0.7497], ["Pt", "2a", 0, 0, 0], ["Ti", "2d", 0.5, 0, 0.5], ["O", "4e", 0.2074, 0.0019, 0.2536], ["O", "4e", 0.2614, 0.7305, 0.024], ["O", "4e", 0.2941, 0.2365, 0.0241]], "relaxed_in": "r²SCAN", "starting_structure": "a guess, made by putting other elements into another crystal's structure, and relaxing or resizing it with learned potentials"}, "values": {"band_gap_eV": 2.65, "gap_type": "direct", "valence_top_at": "Γ", "conduction_bottom_at": "Γ", "least_direct_gap_eV": 2.65, "band_gap_with_spin_orbit_eV": 2.55, "gap_type_with_spin_orbit": "indirect", "least_direct_gap_with_spin_orbit_eV": 2.58}, "ground_state": {"method": "r²SCAN", "program": "dft", "energy_above_hull_meV_per_atom": 0, "band_gap_eV": 1.44, "band_gap_with_spin_orbit_eV": 1.33, "magnetic_order": "none"}, "notes_on_the_results": {"notes": ["The valence bands are as high at the zone-boundary point k = (0.5, 0.5, −0.5), to within 0.01 eV."]}, "run_times": {"this_property": ["HSE06 single point with band energies, 2 runs (20 atoms): 12 s (18 k-points, bands at 1 k-point) and 43 s (75 k-points, bands at 9 k-points) on 16 vCPUs (AMD EPYC).", "HSE06+SOC single point with band energies (20 atoms, 18 k-points, bands at 1 k-point): 86 s on 16 vCPUs (AMD EPYC).", "Together these used 38 vCPU-minutes."]}}